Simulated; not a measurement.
{"formula": "PdPt3Ge4", "space_group": "Pm", "property": "optical response and colour of a metal", "method": {"name": "r²SCAN", "program": "dft", "known_error": "In our tests on 21 metals, its reflectance near 633 nm missed the measured one by 4 percentage points in the median, but by 19 to 28 in copper, TiN and AuAl₂, and in an earlier test by 38 in VN."}, "notes": ["The spectrum is that of independent particles, without local fields or spin–orbit coupling. The free electrons' damping isn't calculated, but taken as 0.1 eV. The transitions between bands are smeared by 0.1 eV, and their lifetimes, which would smooth peaks and dips, are left out.", "A reflectance is a flat surface's at normal incidence, and the colour is that of its mirror reflection in daylight. They and ε are means over polarisations. The film is free-standing and has that mean ε, and the sunlight is AM1.5G. The sphere is far smaller than the wavelength, and a value for a range is a mean over photon energy.", "The lowest plasmon is taken as the first energy at which ε₁ rises through zero with an ε₂ under 2, or under 5 if that zero is sharp. The strongest peak of energy loss can lie far higher. Over 8 eV ε₁ often grazes zero, so the plasmon can be many eV wide, and another zero could have counted. Its energy hasn't been tested against measurement."], "values": {"unscreened_plasma_energy_of_free_electrons_eV": 4.48, "least_unscreened_plasma_energy_over_polarisations_eV": 4.04, "polarisation_of_plasmon_and_onset": "in the direction in which the crystal conducts best", "lowest_plasmon_eV": 18.31, "interband_onset_eV": null, "reflectance_percent": {"450 nm": 52, "550 nm": 53, "633 nm": 50, "650 nm": 50}, "permittivity_at_633_nm": {"ε1": 6.4, "ε2": 21}, "interband_ε2": {"0.5 eV": 43, "0.75 eV": 41, "1 eV": 25, "1.25 eV": 19, "1.5 eV": 21, "2 eV": 21, "3 eV": 16, "5 eV": 11}, "colour_CIELAB": {"L*": 77, "a*": -2, "b*": 0, "C*": 2}, "sunlight_absorbed_by_an_opaque_piece_percent": 45, "daylight_through_a_10_nm_film_percent": 20, "width_of_hyperbolic_range_eV": 0.0, "absorption_of_a_small_sphere_in_water_um2_per_um3": {"400 to 700 nm": 12, "700 to 1350 nm": 5.8}, "mean_interband_ε2_from_800_to_2500_nm": 29}, "structure": {"cell": {"a": 5.767, "b": 3.683, "c": 6.165, "beta": 90.08}, "sites": [["Pd", "1a", 0, 0, 0], ["Pt", "1a", 0.4988, 0, 0.1097], ["Pt", "1b", 0.5003, 0.5, 0.4996], ["Pt", "1b", 1.0015, 0.5, 0.6155], ["Ge", "1a", 0.1873, 0, 0.3913], ["Ge", "1a", 0.6888, 0, 0.7205], ["Ge", "1b", 0.3148, 0.5, 0.8911], ["Ge", "1b", 0.8092, 0.5, 0.2208]], "relaxed_in": "r²SCAN", "starting_structure": "a calculated one from the Open Quantum Materials Database"}, "ground_state": {"method": "r²SCAN", "program": "dft", "energy_above_hull_meV_per_atom": 0, "magnetic_order": "none"}, "notes_on_the_results": {"notes": ["The free electrons' plasma energy is 4.48 eV (4.9 along b, 4.5 along a and 4.0 along c). The plasmon is given for light polarised in the direction in which the crystal conducts best. That polarisation's ε₁ first rises through zero at 1.55 eV, but with an ε₂ of 24 that is too damped to count as a plasmon. The lowest zero that is sharp, or has little loss, is the plasmon at 18.31 eV.", "For light polarised in the direction in which the crystal conducts best, the ε₂ of the transitions between bands is already over 1 at 0.3 eV, the lowest energy that is looked at, so no onset is given. A clear window, in which it stays under 1 just above the plasmon, is looked for only where the plasmon lies under 5 eV.", "At 633 nm, depending on the polarisation, the reflectance runs from 48 to 55%, a contrast of 7 points.", "The absorption of a small sphere of it in water has no strong, clear peak between 0.5 and 5 eV, but rises to 47 μm² per μm³ by 5 eV. The sphere's plasmon needs ε₁ near −3.5 and a small ε₂.", "From 2.20 eV to 5.10 eV, ε₁ is negative for one polarisation and positive for another, and that is the widest of several such stretches. But to count as hyperbolic it has to be larger in size than ε₂ in both, and no such range is 0.05 eV wide. Within that stretch it comes nearest at 2.76 eV, where ε is −4.6 + 17i along b and 4.5 + 18i at 21° from a."]}, "run_times": {"this_property": ["r²SCAN single point with independent-particle optics (8 atoms, 450 k-points, 225-point k-mesh for the optics, 126 bands, k·p interpolation between the k-points): 2.1 min on 4 vCPUs (AMD EPYC)."]}}